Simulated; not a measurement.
{"material": "amorphous Si₉₁B₉ oxynitride with 55% N", "family": "silicate glasses and oxynitrides", "design": {"base": "Si", "second": "B", "second_percent": 9, "third": null, "third_percent": 0, "fourth": null, "fourth_percent": 0, "nitrogen": 55}, "nominal_atomic_percent": {"B": 3.55, "N": 33.29, "O": 27.24, "Si": 35.92}, "method": "One cell of this glass, which learned potentials quenched from the melt and DFT then relaxed. One cell's values scatter about the glass's. Springs kept the hot anions from pairing. So fast a quench leaves more disorder than a real glass has, and the composition may really crystallise or unmix. VASP then calculated the cells in r²SCAN+rVV10 at one k-point, without spin. A cell counts as relaxed if no force is over 0.15 eV/Å. A learned potential proposes how the ions follow a strain or a field, and directions in which it slides are pinned. That can leave one cell's modulus a fifth too high. The moduli are Voigt's averages, an upper bound. Neighbours are counted within 1.32 times the cation's usual distance to its three nearest anions, and their means are over the cations. The mean bond length averages each kind of bond's median. The formation energy is from the elements' crystals and molecules, whose runs had their own cutoff and k-meshes, with no correction. The electrons' responses are plain r²SCAN's. The spectrum is of independent electrons on a finer mesh, with the empty bands raised by HSE06's shift. Tauc's line is fitted where α is 30,000 to 200,000 per cm, and no gap is given where it ends well below the cells' lowest transitions. The index is at 633 nm, from ε∞ in a finite field, with that spectrum's dispersion.", "check_against_measurements": {"summary": "Against measurements on dense films and bulk glasses of oxides and oxynitrides, this method's mean error, and its root-mean-square error in a change, were: density 1% low and 5% (45 cases); Young's modulus 18% low and 21% (29 cases); index 1% high and 3% (34 cases); dielectric constant κ 3% low and 37% (76 cases); Tauc gap 13% low and 23% (31 cases, and 1 with no value). Over amorphous materials of all sorts, they were 1% high and 2% for 50 bond lengths, and 1% high and 13% for 53 coordination numbers. No formation energy or thermal conductivity was compared.", "properties": {"density": {"bar": "met", "least_change_taken_as_resolved": "12%"}, "Young's modulus": {"bar": "missed, with an error in a change of 21% (23% among films), against a bar of 11% and 64% for predicting no change", "least_change_taken_as_resolved": "26%"}, "refractive index": {"bar": "missed, with an error in a change of 4.1% among films, against a bar of 3.5% and 19% for predicting no change", "least_change_taken_as_resolved": "7%"}, "dielectric constant κ": {"bar": "missed, with an error in a change of 37% (45% among films), against a bar of 15% and 90% for predicting no change", "least_change_taken_as_resolved": "57%"}, "Tauc gap": {"bar": "missed, with an error in a change of 23%, against a bar of 9% and 39% for predicting no change", "least_change_taken_as_resolved": "26%"}, "mean bond length": {"bar": "missed, with an error in a change of 2.7% among films, against a bar of 2% and 22% for predicting no change", "least_change_taken_as_resolved": "4%"}, "mean coordination number": {"bar": "missed, with an error in a change of 13% (15% among films), against a bar of 10% and 69% for predicting no change", "least_change_taken_as_resolved": "17%"}}}, "caution": "Some of these results are doubtful; see the notes after them.", "atoms_in_the_cell": {"B": 3, "N": 33, "O": 27, "Si": 36}, "density_g_per_cm3": 2.498, "youngs_modulus_gpa": 137.341, "mean_coordination": 3.872, "mean_bond_length_angstrom": 1.679, "formation_energy_ev_per_atom": -1.749, "static_dielectric_constant": 5.821, "refractive_index": 1.732, "tauc_gap_ev": 4.795, "bulk_modulus_gpa": 85.905, "shear_modulus_gpa": 55.669, "electronic_dielectric_constant": 2.937, "hse06_gap_between_levels_at_gamma_ev": 4.162, "failures": [], "structure_from_the_learned_potential": {"cubic_cell_side_angstrom": 10.914, "positions_angstrom": {"B": [[8.932, 1.151, 2.189], [3.475, 9.977, 1.345], [1.076, 9.358, 5.436]], "N": [[10.807, 2.977, 0.028], [1.631, 1.285, 3.978], [1.097, 9.189, 4.004], [8.741, 7.676, 8.956], [3.668, 8.412, 8.368], [5.094, 3.904, 1.079], [5.377, 9.611, 6.755], [4.66, 9.166, 1.581], [2.765, 10.659, 2.399], [4.315, 2.082, 2.889], [5.474, 6.673, 2.341], [9.722, 9.084, 0.337], [7.258, 7.443, 5.233], [0.658, 0.213, 0.004], [6.406, 10.298, 4.633], [10.693, 9.262, 6.182], [9.765, 4.809, 1.238], [3.203, 4.644, 2.479], [0.48, 6.42, 2.609], [1.496, 10.121, 8.64], [1.753, 1.417, 6.805], [2.357, 9.351, 6.13], [8.332, 6.781, 2.6], [2.742, 7.271, 2.748], [7.084, 8.177, 0.458], [0.798, 6.722, 5.211], [9.95, 6.111, 6.872], [9.412, 5.37, 4.289], [1.09, 7.555, 7.873], [8.21, 0.131, 6.046], [4.579, 8.402, 4.471], [10.778, 5.731, 9.564], [1.756, 1.86, 9.189]], "O": [[6.067, 1.353, 6.992], [6.287, 4.052, 7.011], [0.438, 3.674, 5.454], [8.458, 0.233, 3.063], [7.82, 3.057, 0.408], [4.66, 7.335, 10.55], [10.465, 1.039, 5.389], [4.689, 2.839, 5.356], [3.916, 0.225, 4.885], [8.068, 5.139, 8.556], [7.08, 5.506, 0.547], [2.728, 6.091, 9.271], [10.193, 0.53, 7.9], [5.374, 6.139, 8.351], [3.934, 0.322, 8.266], [6.89, 1.95, 4.203], [2.494, 2.372, 0.819], [5.605, 9.708, 9.729], [4.05, 2.871, 7.833], [3.047, 10.018, 0.036], [1.564, 5.247, 0.546], [6.071, 3.906, 9.564], [1.38, 8.123, 10.428], [9.27, 2.432, 2.486], [5.824, 4.315, 3.568], [10.748, 10.722, 2.351], [9.028, 0.813, 0.853]], "Si": [[9.806, 5.802, 2.586], [0.088, 4.733, 0.029], [1.226, 6.813, 9.39], [7.635, 0.49, 4.374], [7.022, 6.817, 1.493], [6.481, 4.918, 8.372], [3.271, 0.925, 3.555], [9.849, 10.822, 6.41], [6.511, 10.874, 6.322], [0.861, 0.734, 8.185], [4.663, 9.789, 8.403], [3.648, 3.134, 1.652], [2.034, 5.837, 2.009], [6.531, 4.02, 0.184], [6.177, 8.653, 5.074], [4.913, 5.05, 2.401], [9.331, 6.188, 8.52], [1.214, 1.867, 10.789], [10.682, 5.24, 5.492], [0.893, 1.991, 5.408], [8.151, 6.525, 4.267], [2.144, 8.85, 7.75], [3.916, 9.64, 5.47], [4.335, 7.922, 2.794], [5.486, 8.662, 0.107], [8.562, 8.348, 10.419], [1.265, 7.49, 3.716], [0.027, 7.503, 6.575], [5.499, 2.764, 3.96], [2.996, 1.681, 8.022], [1.202, 10.678, 3.138], [1.562, 9.772, 10.294], [10.185, 10.549, 0.809], [5.317, 2.791, 6.83], [4.121, 6.9, 9.09], [9.346, 3.159, 1.002]]}}, "structure_relaxed_by_dft": {"cubic_cell_side_angstrom": 10.88, "positions_angstrom": {"B": [[8.913, 1.135, 2.193], [3.47, 9.95, 1.337], [1.063, 9.354, 5.432]], "N": [[10.767, 2.961, 0.024], [1.639, 1.301, 3.952], [1.077, 9.175, 4.006], [8.736, 7.654, 8.913], [3.658, 8.38, 8.343], [5.063, 3.917, 1.066], [5.341, 9.586, 6.741], [4.662, 9.155, 1.575], [2.766, 10.623, 2.393], [4.315, 2.083, 2.864], [5.452, 6.673, 2.336], [9.714, 9.043, 0.327], [7.204, 7.364, 5.268], [0.651, 0.218, 0.001], [6.409, 10.218, 4.619], [10.645, 9.23, 6.178], [9.726, 4.789, 1.236], [3.188, 4.652, 2.477], [0.462, 6.411, 2.591], [1.466, 10.074, 8.621], [1.743, 1.424, 6.783], [2.339, 9.349, 6.121], [8.29, 6.769, 2.611], [2.713, 7.281, 2.709], [7.076, 8.159, 0.448], [0.778, 6.707, 5.182], [9.921, 6.075, 6.851], [9.381, 5.336, 4.271], [1.104, 7.503, 7.841], [8.179, 0.138, 6.042], [4.539, 8.368, 4.463], [10.742, 5.701, 9.526], [1.757, 1.858, 9.163]], "O": [[6.035, 1.352, 6.954], [6.291, 4.043, 6.972], [0.446, 3.66, 5.43], [8.45, 0.208, 3.061], [7.779, 3.037, 0.421], [4.659, 7.31, 10.519], [10.444, 1.011, 5.356], [4.672, 2.855, 5.322], [3.935, 0.239, 4.87], [8.054, 5.108, 8.556], [7.062, 5.496, 0.548], [2.735, 6.039, 9.242], [10.156, 0.561, 7.882], [5.368, 6.118, 8.317], [3.912, 0.333, 8.248], [6.869, 1.926, 4.183], [2.478, 2.374, 0.826], [5.596, 9.689, 9.696], [4.04, 2.892, 7.806], [3.031, 9.972, 0.03], [1.55, 5.231, 0.543], [6.051, 3.882, 9.527], [1.381, 8.067, 10.408], [9.258, 2.417, 2.489], [5.847, 4.308, 3.537], [10.718, 10.69, 2.339], [8.99, 0.804, 0.847]], "Si": [[9.757, 5.786, 2.576], [0.077, 4.713, 0.025], [1.234, 6.766, 9.359], [7.613, 0.466, 4.363], [6.996, 6.807, 1.494], [6.469, 4.898, 8.342], [3.279, 0.927, 3.54], [9.808, 10.787, 6.4], [6.484, 10.827, 6.309], [0.862, 0.726, 8.166], [4.64, 9.766, 8.38], [3.631, 3.141, 1.647], [2.015, 5.834, 2.001], [6.503, 4.012, 0.184], [6.143, 8.589, 5.062], [4.9, 5.054, 2.399], [9.311, 6.154, 8.491], [1.211, 1.861, 10.754], [10.651, 5.227, 5.466], [0.893, 1.984, 5.383], [8.117, 6.488, 4.277], [2.131, 8.819, 7.73], [3.891, 9.618, 5.459], [4.312, 7.918, 2.783], [5.477, 8.645, 0.106], [8.546, 8.316, 10.378], [1.245, 7.489, 3.695], [0.013, 7.482, 6.566], [5.496, 2.762, 3.933], [2.984, 1.7, 7.99], [1.204, 10.656, 3.131], [1.537, 9.723, 10.27], [10.154, 10.514, 0.802], [5.301, 2.795, 6.796], [4.114, 6.874, 9.06], [9.31, 3.135, 0.997]]}}, "notes_on_the_results": {"known_limit": "Over the 6 cells of amorphous Si₉₁B₉ oxynitride with 55% N, 2 of the 21 B atoms have only two neighbours. The learned potential's fast quench often leaves such atoms, so boron's coordination here, and the properties that depend on it, needn't be a real glass's."}, "run_times": ["melt and quench on the learned potential PET-MAD-S 1.6 (with VASP's single points, to correct its pressure), 6 runs (99 to 104 atoms): 5,808 to 7,822 s each on 4 vCPUs (AMD EPYC).", "r²SCAN+rVV10 relaxation in VASP, 6 runs (99 to 104 atoms): 171 to 555 s each on 16 vCPUs (AMD EPYC, Intel Xeon).", "r²SCAN response to a field in VASP, 4 runs (99 to 104 atoms): 527 to 1,123 s each on 16 vCPUs (AMD EPYC, Intel Xeon).", "r²SCAN+rVV10 force constants in VASP, 4 runs (99 to 104 atoms): 421 to 791 s each on 16 vCPUs (AMD EPYC, Intel Xeon).", "r²SCAN+rVV10 elastic constants in VASP, 6 runs (99 to 104 atoms): 605 to 997 s each on 16 vCPUs (AMD EPYC, Intel Xeon).", "HSE06 levels in VASP, 4 runs (99 to 104 atoms): 70 to 136 s each on 16 vCPUs (AMD EPYC, Intel Xeon).", "r²SCAN optical spectrum in VASP, 4 runs (99 to 104 atoms): 287 to 577 s each on 16 vCPUs (AMD EPYC, Intel Xeon).", "r²SCAN response to a field in VASP (again, by damped steps, as the Born charges had missed their sum rule), 2 runs (99 to 104 atoms): 835 to 1,948 s each on 16 vCPUs (AMD EPYC, Intel Xeon)."]}